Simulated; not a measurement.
{"formula": "HoAu3", "space_group": "Pmmn", "property": "relaxed structure and ground state", "method": {"name": "r²SCAN+rVV10", "program": "our DFT code", "spin_orbit_shift_from": {"band gap": "r²SCAN+SOC in VASP"}, "in_general": "The crystal is relaxed with density functional theory in our DFT code, a plane-wave PAW code, using r²SCAN+rVV10, with spin. That is r²SCAN, a meta-GGA functional, with the nonlocal rVV10 term for dispersion forces. DFT starts from a learned potential's guess (PET-MAD or PET-OMat) where that lies near the starting structure, and from the starting structure too where the guess goes far. A few collinear magnetic orders are tried wherever a moment survives, and the relaxation keeps the starting symmetry unless such an order lowers it. All this is at 0 K, for perfectly ordered crystals, without zero-point energy, spin–orbit coupling or a Hubbard U.", "caveats": ["Holding 4f in the core leaves false steps in formation energy. Beyond La's own error against measurement, our sesquioxides in plain r²SCAN are bound too weakly by 0.4 eV for each Pr, 0.25 for Nd and 0.1 for Sm, and too strongly by up to 0.1 for Tb to Er and 0.2 for Tm.", "The steps are smaller in alloys. The energy above competing phases mostly cancels these steps. A frozen 4f shell overstates the lanthanides' contraction. In our r²SCAN tests against measured cells, insulators' volumes were typically 2% too large with Pr or Nd and 1 to 2% too small with Dy to Tm, against 0.5% too large with Y, La or Lu.", "Our PAW files hold the 4f electrons of Ho in the core, as those of a trivalent ion, so its 4f moments and levels are left out unless a method treats that shell by name."]}, "notes": ["Ho is calculated as trivalent, with its 4f electrons held in the core, so their moment and levels are left out. Its PAW file is pslibrary's, regenerated by Quantum ESPRESSO 7.5's atomic code with an added f projector that was set by agreement with VASP.", "Holding 4f in the core leaves false steps in formation energy. Beyond La's own error against measurement, our sesquioxides in plain r²SCAN are bound too weakly by 0.4 eV for each Pr, 0.25 for Nd and 0.1 for Sm, and too strongly by up to 0.1 for Tb to Er and 0.2 for Tm. Gd's and Lu's, with 4f in the valence, are 0.15 and 0.2 too weak on that scale. The steps are smaller in alloys. The energy above competing phases mostly cancels these steps. A frozen 4f shell overstates the lanthanides' contraction. In our r²SCAN tests against measured cells, insulators' volumes were typically 2% too large with Pr or Nd and 1 to 2% too small with Dy to Tm, against 0.5% too large with Y, La or Lu."], "values": {"volume_Å3_per_atom": 19.12, "density_g_per_cm3": 16.41, "band_gap_eV": 0.0, "band_gap_with_spin_orbit_eV": 0.0, "magnetic_order_without_4f_moments": "none"}, "structure": {"origin_choice": 2, "cell": {"a": 4.965, "b": 6.062, "c": 5.082}, "sites": [["Ho", "2a", 0.25, 0.25, 0.1561], ["Au", "2b", 0.25, 0.75, 0.1661], ["Au", "4e", 0.25, -0.0059, 0.6612]], "relaxed_in": "r²SCAN+rVV10", "starting_structure": "a measured one from the Crystallography Open Database", "before_relaxation": {"space_group": "Pmmn", "origin_choice": 2, "cell": {"a": 4.966, "b": 6.06, "c": 5.086}, "sites": [["Ho", "2a", 0.25, 0.25, 0.155], ["Au", "2b", 0.25, 0.75, 0.155], ["Au", "4e", 0.25, 0, 0.655]]}}, "measured": ["Measured at an unlisted temperature: a = 4.966 Å, b = 6.060 Å and c = 5.086 Å (McMasters et al., Journal of the Less Common Metals, 1971; COD 1510499). The relaxed volume is 0.1% smaller. In the measured cell, the relaxed fractional coordinates put every atom within 0.06 Å of its measured place."], "notes_on_the_results": {"notes": ["Relaxed HoAu₃: space group Pmmn, 8 atoms in the primitive cell, 19.12 Å³ per atom, 16.41 g/cm³", "Neighbours: Ho has 12 Au at 2.95 to 3.04 Å [anticuboctahedron]. Au1 has 8 Au (2 at 2.92, 2 at 2.96 and 4 at 3.06 Å) and 4 Ho (2 at 2.97 and 2 at 3.03 Å) [anticuboctahedron]. Au2 has 8 Au at 2.92 to 3.10 Å and 4 Ho (1 at 2.95, 1 at 3.00 and 2 at 3.04 Å) [anticuboctahedron].", "Formation energy: −0.792 eV per atom, from hcp Ho (space group P6_3/mmc; taken without spin, though weak 5d moments would lower it by about 20 meV per atom) and fcc Au (space group Fm-3m).", "Magnetism: no moments. No lower state came from starting with parallel spins. Ho's 4f moment is left out, since its 4f electrons are held in the core.", "Band gap (r²SCAN+rVV10): none, so it is a metal. The density of states at the Fermi level, averaged over about 0.1 eV, is 0.31 per eV per atom.", "In VASP's r²SCAN it is a metal with spin–orbit coupling and without it. The coupling raises the density of states at the Fermi level by 0.01 per eV per atom, which would take the value in our DFT code's r²SCAN+rVV10 to 0.32.", "In VASP's r²SCAN the coupling raises the formation energy by 0.006 eV per atom, which would take the value in our DFT code's r²SCAN+rVV10 to −0.786."]}, "run_times": {"this_calculation": ["Our DFT code, r²SCAN+rVV10 single point, 5 runs (8 atoms): from 9 s (200 k-points, light settings) to 19 s (588 k-points) on 4 vCPUs (AMD EPYC), summing to 69 s.", "Our DFT code, r²SCAN+rVV10 relaxation, 2 runs (8 atoms): 6 s (240 k-points, 5 steps) and 15 s (588 k-points, 6 steps) on 16 vCPUs.", "Our DFT code, r²SCAN+rVV10 single point with band energies (8 atoms, 300 k-points, bands at 270 k-points): 7 s on 16 vCPUs (AMD EPYC)."]}}